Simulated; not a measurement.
{"formula": "ZnFe2O4", "space_group": "Fd-3m", "property": "the elastic constants, and the bulk, shear and Young's moduli", "method": {"name": "small strains, starting from the crystal as relaxed in revTPSS", "program": "VASP 6.6.1", "run_in": "revTPSS", "as_run": ["VASP strained the relaxed crystal, in revTPSS."], "in_general": "The cell is strained slightly along each independent direction, its atoms are relaxed, and the elastic constants are read from the stresses, in the ground state's own method and magnetic order. The moduli are Hill's means for a dense polycrystal at 0 K. They say how a perfect crystal gives at first, and nothing of when it yields or breaks. Our DFT code, VASP or ABINIT gives the forces and stresses, and our own scripts fit the constants to them. Outside our DFT code they also relax the atoms, and they correct VASP's stress for its cutoff."}, "notes": ["VASP strained the relaxed crystal, in revTPSS."], "structure": {"origin_choice": 2, "cell": {"a": 8.157}, "sites": [["Zn", "8a", 0.125, 0.125, 0.125], ["Fe", "16d", 0.5, 0.5, 0.5], ["O", "32e", 0.2635, 0.2635, 0.2635]], "relaxed_in": "revTPSS", "starting_structure": "a measured one from the Crystallography Open Database"}, "values": {"bulk_modulus_in_GPa": null, "shear_modulus_in_GPa": null, "Young's_modulus_in_GPa": null}, "notes_on_the_results": {"notes": ["Stiffness: no result. A strained cell's calculation didn't finish."]}, "run_times": {"this_calculation": ["The learned potential PET-OMat, finite-difference Hessian to precondition DFT's relaxation, 8 runs (14 atoms): 9 to 13 s each on 4 vCPUs (AMD EPYC), summing to 94 s.", "VASP, revTPSS relaxation in a fixed cell for the elastic constants, 4 runs (14 atoms, 10×10×10 k-mesh, spin-polarised): from 55 min (5 steps) to 84 min (4 steps) on 32 vCPUs, summing to 4.7 h.", "VASP, revTPSS relaxation in a fixed cell for the elastic constants, unfinished (14 atoms, 10×10×10 k-mesh, spin-polarised): 5.0 h on 32 vCPUs (AMD EPYC).", "Together these used 311 vCPU-hours."]}}